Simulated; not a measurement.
{"formula": "CsTl3Br4", "space_group": "Cmmm", "property": "spin–orbit splittings at the band edges", "method": {"name": "r²SCAN with spin–orbit coupling", "program": "dft", "known_error": "In our tests on 11 semiconductors with no atom heavier than tellurium, r²SCAN's split-off energies were typically 5% under the measured ones (in Carrier and Wei, arXiv:cond-mat/0403409), while its gaps are usually too narrow, and its spin splittings have had only one test against measurement (Sakano et al., arXiv:1205.3005)."}, "notes": ["The bands, and so the gap, were made self-consistent with spin–orbit coupling, with no atom moved.", "The crystal has an inversion, which with time reversal keeps every level twofold, so no band's spins are split.", "Coordinates of k are in the reciprocal axes of the conventional cell.", "The remaining notes are on the crystal's structure and ground state.", "Without spin–orbit coupling, the gap in r²SCAN+rVV10 of a halide of Tl or Pb is typically about 10% too narrow.", "With spin–orbit coupling a gap in r²SCAN+rVV10 is usually too narrow, so it needn't be nearer the real one than the gap without."], "caution": "Some of these results are doubtful; see the notes after them.", "values": {"r²SCAN_gap_without_the_coupling_eV": 2.92, "r²SCAN_gap_with_the_coupling_eV": 2.55, "valence_top_at": "Γ", "conduction_bottom_at": "zone-boundary point k = (0, 1, 0.5)", "valence_spin_splitting_meV": 0, "valence_spin_splitting_coefficient_α_eV_Å": 0, "conduction_spin_splitting_meV": 0, "conduction_spin_splitting_coefficient_α_eV_Å": 0}, "structure": {"cell": {"a": 9.566, "b": 13.51, "c": 4.775}, "sites": [["Cs", "2a", 0, 0, 0], ["Tl", "2b", 0.5, 0, 0], ["Tl", "4f", 0.25, 0.25, 0.5], ["Br", "4h", 0.2655, 0, 0.5], ["Br", "4i", 0, 0.2572, 0]], "relaxed_in": "r²SCAN+rVV10", "starting_structure": "a calculated one from the Alexandria database"}, "ground_state": {"method": "r²SCAN+rVV10", "program": "dft", "energy_above_hull_meV_per_atom": 49, "magnetic_order": "none"}, "notes_on_the_results": {"notes": ["Without the coupling, the conduction edge at the zone-boundary point k = (0, 1, 0.5) has three levels within 1.69 eV. With it, the second pair of levels there lies 797 meV higher than the first, and the third 2.02 eV higher. The closest fit to one threefold level has a split-off energy of 860 meV. That doesn't count as a value, since levels so far apart may be unrelated, and fit by chance.", "Without the coupling, the valence edge isn't a threefold level that lies clear of the other bands, so it gets no split-off energy."]}, "run_times": {"this_property": ["r²SCAN single point, 2 runs (8 atoms): 6 s (32 k-points) and 27 s (120 k-points) on 4 vCPUs (Intel Xeon).", "r²SCAN single point with band energies, 2 runs (8 atoms, 32 k-points): 18 s (bands at 64 k-points) and 26 s (bands at 21 k-points) on 4 vCPUs (Intel Xeon).", "r²SCAN+SOC single point with band energies (8 atoms, 32 k-points, with a search for the band edges over many further k-points): 12 s on 16 vCPUs (Intel Xeon).", "Together these used 8.3 vCPU-minutes."]}}